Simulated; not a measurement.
{"material": "amorphous Sb₁₃As₁₁Se₅₇.₈Te₁₈.₂", "family": "chalcogenide glasses", "design": {"Ge": 0, "As": 11, "Sb": 13, "Si": 0, "Ga": 0, "chalcogens": {"Se": 76, "Te": 24}}, "nominal_atomic_percent": {"Sb": 13, "As": 11, "Se": 57.76, "Te": 18.24}, "method": "Two learned potentials were used, both NEPs fitted to r²SCAN-D3. The second is the first, fitted further with 1,739 structures of Sb with S, Se or Te. The first cooled 16 melts of about 400 atoms from 1400 K at 0.5 K/ps in LAMMPS. The second cooled 16 melts of about 400 atoms from 1400 K at 0.5 K/ps in LAMMPS. The melts were cooled under 0.1 GPa, which was then released. The density and the number density are the first potential's, at 300 K, over the 16 of its glasses that stayed amorphous. The neighbours are the second's, at 300 K, over the 16 of its own that stayed amorphous, and its density is given apart, as that hasn't been compared with measurements. The mean coordination counts an atom's neighbours, which lie within 1.18 times the sum of the covalent radii. The neighbours are counted in the same way. The rest are means over small cells of about 82 atoms, which the second potential quenched faster, at its own density. r²SCAN-D3 in the DFT code relaxed the atoms without spin, with the volume held, and HSE06 was run on the result. A gap lies between a cell's highest filled and lowest empty levels at Γ. The gap without tail states leaves about four orbitals per hundred atoms out of each band. The formation energy is from the elements' crystals, with no correction. The quench is many orders of magnitude faster than any real melt's, and the glass has no hydrogen or pores, so a deposited film may be denser or lighter. This composition may crystallise or unmix when it is really melted. The potentials' structures are approximate, which can leave the gaps a little too narrow, and the second's haven't been compared with measurements. No glass with Sb and without Ge was compared with measurements. In such selenides the first potential has given Sb four Se at 2.72 Å, where measured Ge–Ga–Sb–Se glasses have three at 2.58 Å, so its network, and with it the density, may be an artefact.", "check_against_measurements": {"summary": "This method's density was compared with 44 bulk chalcogenide glasses. It was 5% low on average and 12% low at worst, and a change between any two was off by 4.4% (root mean square). Between like glasses of one series it did no better than keeping the volume of an atom constant. The error follows the composition, for a reason that is unchecked. Ge–As–Se glasses with at most 25% Ge and at least 60% Se were 6 to 10% too light and GeS₂ 12%, while selenides with 33 to 40% Ge were within 2%, glasses with Ga within about 3%, and tellurides 0 to 5% too light. The number density is the same quantity over the known mean mass, so it has the same errors. No deposited film was compared, and nor was any gap, formation energy or coordination number.", "properties": {"density": {"bar": "met", "least_change_taken_as_resolved": "13%"}, "number density": {"bar": "met", "least_change_taken_as_resolved": "13%"}}}, "density_g_per_cm3": {"mean": 4.914, "standard_error": 0.006}, "atoms_per_nm3": {"mean": 31.835, "standard_error": 0.036}, "mean_coordination": {"mean": 2.323, "standard_error": 0.005}, "formation_energy_ev_per_atom": {"mean": -0.023, "standard_error": 0.004}, "r2scan_gap_ev": null, "r2scan_gap_without_tail_states_ev": {"mean": 1.332, "standard_error": 0.012}, "hse06_gap_ev": null, "hse06_gap_without_tail_states_ev": {"mean": 1.765, "standard_error": 0.016}, "each_glass_density_g_per_cm3": [4.966, 4.886, 4.937, 4.918, 4.924, 4.915, 4.902, 4.923, 4.908, 4.899, 4.948, 4.894, 4.885, 4.919, 4.898, 4.907], "neighbours": {"As": {"As": {"number": 0.02, "distance_angstrom": 2.54}, "Sb": {"number": 0.009, "distance_angstrom": 2.827}, "Se": {"number": 2.865, "distance_angstrom": 2.441}, "Te": {"number": 0.138, "distance_angstrom": 2.705}}, "Sb": {"As": {"number": 0.007, "distance_angstrom": 2.827}, "Se": {"number": 3.213, "distance_angstrom": 2.685}, "Te": {"number": 0.075, "distance_angstrom": 3.004}}, "Se": {"As": {"number": 0.546, "distance_angstrom": 2.441}, "Sb": {"number": 0.723, "distance_angstrom": 2.685}, "Se": {"number": 0.374, "distance_angstrom": 2.369}, "Te": {"number": 0.399, "distance_angstrom": 2.582}}, "Te": {"As": {"number": 0.083, "distance_angstrom": 2.705}, "Sb": {"number": 0.053, "distance_angstrom": 3.004}, "Se": {"number": 1.262, "distance_angstrom": 2.582}, "Te": {"number": 0.699, "distance_angstrom": 2.807}}}, "small_cells": {"asked": 6, "relaxed": 6, "with_hse06": 6, "whose_relaxation_ended_early": 0, "with_crystalline_order": 0}, "second_potentials_density_g_per_cm3": {"mean": 4.909, "standard_error": 0.006}, "notes_on_the_results": {"why_null": "Values of r2scan_gap_ev and hse06_gap_ev that aren't known to be sound are left out."}, "run_times": ["the first learned potential's quench at 0.5 K/ps in LAMMPS, 4 melts to a run, 4 runs (400 atoms): 5,369 to 5,962 s each on 4 vCPUs (AMD EPYC).", "the second learned potential's quench at 0.5 K/ps in LAMMPS, 16 melts to a run: 4,657 s on 16 vCPUs (Intel Xeon).", "the second learned potential's quench of small cells in LAMMPS, 6 cells to a run: 161 s on 8 vCPUs (AMD EPYC).", "r²SCAN-D3 relaxation of the atoms in the DFT code, 6 cells to a run: 728 s on 16 vCPUs (AMD EPYC).", "HSE06 single point, 6 cells to a run: 197 s on 16 vCPUs (AMD EPYC).", "r²SCAN-D3 single point, 6 cells to a run: 77 s on 16 vCPUs (AMD EPYC)."]}